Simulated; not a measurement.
{"formula": "Mg2TaAl5", "space_group": "I4/mmm", "property": "orbital make-up of the electronic states", "method": {"name": "r²SCAN, with Löwdin's projections of the states", "program": "our DFT code", "known_error": "In our tests on 61 crystals, our DFT code and VASP agreed within 0.05 eV on a centre and 1 point on a share nine times in ten, but another choice of orbitals often changes a share by 10 to 60% of itself, and typically moves a centre by 0.1 eV, or by 0.3 for an early metal's d and 0.7 for a metal's p."}, "notes": ["Our DFT code projects the states on free atoms' orbitals, made orthogonal by Löwdin's method, and our own script averages over energy, so counts and shares are approximate.", "A shell's centre is the mean energy of the middle 80% of its filled states, over all its element's atoms, and its marks are the means around their 10% and 90% points. Its count includes its share of the bonds, so a formally empty shell has one too.", "Energies are from the Fermi level, and states are counted down to −17 eV. A shell may have gaps between its marks, so its centre is a mean and needn't be a level. Weight in a distant band can pull a mark far out, and the centre too.", "Densities of states are of both spins, and are converged to about 5%, except beside narrow peaks and in dips. Those at the Fermi level are averaged over about 0.1 eV, so beside a steep edge they take in its tail.", "The rest of the states lies in shells that aren't named, such as most elements' outer s, or in no orbital, as between the atoms. Most metals' empty p shells aren't projected on, so their neighbours' counts and shares take in part of that weight.", "These states are calculated without spin–orbit coupling, which would split Ta 5d."], "structure": {"cell": {"a": 3.938, "c": 17.537}, "sites": [["Mg", "4e", 0, 0, 0.2533], ["Ta", "2a", 0, 0, 0], ["Al", "2b", 0, 0, 0.5], ["Al", "8g", 0, 0.5, 0.1189]], "relaxed_in": "r²SCAN", "starting_structure": "a calculated one from the Alexandria database"}, "values": {"filled_shells": {"Ta 5d": {"electrons_per_atom": 4.4, "centre_eV": -2.62, "lower_mark_eV": -5.8, "upper_mark_eV": -0.6}, "Al 3p": {"electrons_per_atom": 2.4, "centre_eV": -3.85, "lower_mark_eV": -7.9, "upper_mark_eV": -1.0}}, "states_at_the_fermi_level_per_eV_per_atom": 0.4, "mean_states_per_eV_per_atom_in_ranges_from_the_fermi_level": {"−1.5 to 0 eV": 0.38, "−0.3 to 0 eV": 0.39, "0 to 0.3 eV": 0.38, "0 to 1.5 eV": 0.43}, "shares_at_the_fermi_level_percent": {"Al 3p": 40, "Ta 5d": 33, "the rest": 27}, "states_at_the_fermi_level_per_eV_per_atom_of_its_element": {"Ta 5d": 1.05, "Al 3p": 0.25}}, "ground_state": {"method": "r²SCAN", "program": "our DFT code", "energy_above_hull_meV_per_atom": 96, "magnetic_order": "none"}, "notes_on_the_results": {"notes": ["Within 1.5 eV of the Fermi level the density of states, per eV and atom and averaged over about 0.1 eV, is highest (0.60) at −1.30 eV. Within 1.5 eV of the Fermi level it is lowest (0.28) at −0.60 eV."]}, "run_times": {"this_property": ["Our DFT code, r²SCAN single point with density of states (8 atoms, 9×9×9 k-mesh, 17×17×17 k-mesh for the density of states): 13 s on 16 vCPUs (Intel Xeon)."]}}